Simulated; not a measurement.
{"material": "amorphous Sn₇₇Zn₂₃ oxide", "family": "amorphous oxide semiconductors", "design": {"base": "Sn", "second": "Zn", "second_percent": 23, "third": null, "third_percent": 0, "fourth": null, "fourth_percent": 0}, "nominal_atomic_percent": {"O": 63.9, "Sn": 27.8, "Zn": 8.3}, "method": "One cell of this glass, which learned potentials quenched from the melt and DFT then relaxed. One cell's values scatter about the glass's. Springs kept the hot anions from pairing. So fast a quench leaves more disorder than a real glass has, and the composition may really crystallise or unmix. VASP then calculated the cells in r²SCAN+rVV10 at one k-point, without spin. A learned potential proposes how the ions follow a strain or a field, and directions in which it slides are pinned. That can leave one cell's modulus a fifth too high. The moduli are Voigt's averages, an upper bound. Neighbours are counted within 1.32 times the cation's usual distance to its three nearest anions, and their means are over the cations. The mean bond length averages each kind of bond's median. The formation energy is from the elements' crystals and molecules, with no correction. The electrons' responses are plain r²SCAN's. The spectrum is of independent electrons on a finer mesh, with the empty bands raised by HSE06's shift. Tauc's line is fitted where α is 30,000 to 200,000 per cm, and no gap is given where it ends well below the cells' lowest transitions. The index is at 633 nm, from ε∞ in a finite field, with that spectrum's dispersion.", "check_against_measurements": {"summary": "Against measurements on dense films and bulk glasses of oxides and oxynitrides, this method's mean error, and its root-mean-square error in a change, were: density 1% low and 5% (45 cases); Young's modulus 18% low and 21% (29 cases); index 1% high and 3% (34 cases); dielectric constant κ 3% low and 37% (76 cases); Tauc gap 13% low and 23% (31 cases, and 1 with no value). Over amorphous materials of all sorts, they were 1% high and 2% for 50 bond lengths, and 1% high and 13% for 53 coordination numbers. No formation energy or thermal conductivity was compared.", "properties": {"density": {"bar": "met", "least_change_taken_as_resolved": "12%"}, "Young's modulus": {"bar": "missed, with an error in a change of 21% (23% among films), against a bar of 11% and 64% for predicting no change", "least_change_taken_as_resolved": "26%"}, "refractive index": {"bar": "missed, with an error in a change of 4.1% among films, against a bar of 3.5% and 19% for predicting no change", "least_change_taken_as_resolved": "7%"}, "dielectric constant κ": {"bar": "missed, with an error in a change of 37% (45% among films), against a bar of 15% and 90% for predicting no change", "least_change_taken_as_resolved": "57%"}, "mean bond length": {"bar": "missed, with an error in a change of 2.7% among films, against a bar of 2% and 22% for predicting no change", "least_change_taken_as_resolved": "4%"}, "mean coordination number": {"bar": "missed, with an error in a change of 13% (15% among films), against a bar of 10% and 69% for predicting no change", "least_change_taken_as_resolved": "17%"}}}, "atoms_in_the_cell": {"O": 65, "Sn": 28, "Zn": 9}, "density_g_per_cm3": 6.301, "youngs_modulus_gpa": 131.045, "mean_coordination": 5.459, "mean_bond_length_angstrom": 2.054, "formation_energy_ev_per_atom": -1.704, "bulk_modulus_gpa": 117.367, "shear_modulus_gpa": 49.868, "failures": [], "structure_from_the_learned_potential": {"cubic_cell_side_angstrom": 10.941, "positions_angstrom": {"O": [[8.601, 9.682, 5.767], [7.042, 2.583, 1.533], [7.036, 8.194, 0.572], [10.674, 1.186, 5.448], [3.742, 10.373, 7.511], [2.155, 2.072, 8.081], [8.765, 3.976, 9.19], [10.156, 1.507, 8.091], [1.564, 2.458, 10.814], [2.776, 1.124, 2.365], [1.552, 9.668, 2.523], [6.102, 5.9, 8.584], [5.119, 0.296, 0.385], [6.382, 4.57, 10.842], [7.12, 7.876, 7.55], [10.058, 7.802, 2.817], [3.592, 4.596, 7.888], [5.937, 2.357, 4.768], [1.469, 6.393, 7.647], [0.487, 4.667, 9.588], [6.974, 9.775, 9.381], [7.746, 5.988, 5.225], [5.846, 4.503, 6.298], [10.151, 0.073, 2.605], [5.888, 9.872, 5.935], [0.8, 2.512, 3.622], [10.852, 9.517, 5.031], [4.027, 3.207, 1.844], [7.452, 8.659, 3.099], [7.522, 0.863, 6.812], [5.424, 7.052, 4.654], [8.792, 2.978, 3.793], [7.984, 1.373, 9.811], [2.471, 0.094, 10.31], [6.312, 2.779, 8.424], [9.825, 8.936, 0.249], [8.746, 3.459, 6.339], [4.352, 8.931, 1.642], [2.357, 7.962, 9.972], [2.343, 6.999, 2.124], [1.469, 6.846, 4.554], [2.393, 10.804, 4.808], [3.326, 4.777, 4.357], [4.774, 8.088, 9.826], [10.483, 5.159, 4.329], [3.721, 5.602, 10.256], [9.749, 6.441, 7.127], [7.92, 10.87, 1.104], [6.24, 4.718, 3.511], [3.146, 2.347, 5.365], [3.439, 8.571, 4.336], [9.265, 9.841, 8.28], [0.649, 4.027, 6.451], [4.431, 2.555, 10.096], [7.991, 0.325, 3.749], [10.628, 0.318, 10.67], [9.679, 2.875, 0.983], [10.56, 5.868, 0.982], [5.355, 10.759, 3.239], [4.87, 6.231, 1.971], [8.601, 6.773, 9.956], [4.257, 7.283, 6.999], [1.096, 10.626, 7.623], [7.939, 5.924, 1.93], [1.512, 4.454, 2.125]], "Sn": [[3.674, 7.288, 0.536], [10.237, 10.674, 6.714], [6.132, 6.442, 6.555], [0.905, 1.043, 9.297], [6.708, 7.629, 9.571], [6.435, 0.515, 4.913], [7.276, 3.842, 4.989], [7.01, 6.682, 3.469], [8.989, 7.311, 0.998], [3.674, 6.626, 3.672], [6.211, 9.865, 1.522], [2.685, 3.082, 3.393], [0.504, 6.172, 2.792], [9.19, 9.527, 3.812], [8.283, 2.372, 8.015], [10.413, 3.134, 5.043], [8.823, 10.467, 10.207], [3.395, 1.56, 0.478], [9.8, 5.611, 8.869], [7.368, 9.837, 7.36], [5.151, 4.225, 9.237], [0.393, 5.973, 6.038], [5.751, 4.186, 1.707], [8.663, 1.579, 2.272], [3.183, 6.652, 8.573], [3.423, 10.214, 3.019], [0.381, 3.919, 0.559], [2.559, 0.789, 6.587]], "Zn": [[0.31, 10.019, 1.125], [6.033, 1.339, 9.949], [8.028, 3.343, 10.881], [1.704, 3.958, 8.123], [4.085, 3.862, 6.049], [1.467, 8.798, 4.368], [3.381, 9.646, 9.33], [0.74, 0.54, 3.786], [4.154, 9.028, 6.144]]}}, "structure_relaxed_by_dft": {"cubic_cell_side_angstrom": 10.928, "positions_angstrom": {"O": [[8.58, 9.638, 5.756], [7.031, 2.569, 1.522], [7.027, 8.169, 0.58], [10.616, 1.174, 5.422], [3.761, 10.345, 7.509], [2.187, 2.029, 8.075], [8.83, 3.972, 9.197], [10.18, 1.512, 8.072], [1.565, 2.456, 10.769], [2.764, 1.117, 2.351], [1.55, 9.64, 2.517], [6.105, 5.892, 8.579], [5.112, 0.29, 0.382], [6.372, 4.597, 10.831], [7.084, 7.878, 7.539], [10.033, 7.784, 2.816], [3.536, 4.603, 7.877], [5.938, 2.361, 4.754], [1.396, 6.61, 7.585], [0.555, 4.731, 9.563], [6.968, 9.76, 9.375], [7.732, 5.992, 5.221], [5.823, 4.495, 6.301], [10.142, 0.065, 2.595], [5.869, 9.877, 5.944], [0.805, 2.521, 3.643], [10.83, 9.479, 5.043], [4.03, 3.194, 1.849], [7.425, 8.649, 3.099], [7.544, 0.867, 6.81], [5.397, 7.044, 4.663], [8.778, 2.976, 3.791], [8.002, 1.37, 9.805], [2.474, 0.071, 10.299], [6.328, 2.795, 8.425], [9.82, 8.909, 0.246], [8.742, 3.462, 6.346], [4.337, 8.92, 1.642], [2.338, 7.943, 9.98], [2.327, 6.979, 2.098], [1.48, 6.82, 4.529], [2.382, 10.793, 4.788], [3.316, 4.769, 4.352], [4.775, 8.11, 9.846], [10.457, 5.156, 4.312], [3.711, 5.598, 10.239], [9.674, 6.388, 7.088], [7.906, 10.851, 1.103], [6.229, 4.71, 3.512], [3.167, 2.323, 5.352], [3.431, 8.558, 4.325], [9.262, 9.826, 8.27], [0.671, 4.053, 6.443], [4.434, 2.568, 10.099], [7.976, 0.319, 3.741], [10.624, 0.306, 10.66], [9.683, 2.882, 0.991], [10.54, 5.856, 0.963], [5.343, 10.751, 3.243], [4.875, 6.237, 1.978], [8.595, 6.776, 9.937], [4.239, 7.26, 7.019], [1.101, 10.588, 7.593], [7.943, 5.9, 1.945], [1.517, 4.442, 2.114]], "Sn": [[3.667, 7.277, 0.533], [10.224, 10.652, 6.7], [6.11, 6.434, 6.553], [0.914, 1.003, 9.279], [6.693, 7.619, 9.56], [6.429, 0.521, 4.912], [7.268, 3.846, 4.997], [6.977, 6.673, 3.463], [8.97, 7.296, 0.998], [3.652, 6.617, 3.663], [6.197, 9.85, 1.527], [2.69, 3.071, 3.388], [0.499, 6.16, 2.776], [9.177, 9.515, 3.804], [8.297, 2.376, 8.024], [10.394, 3.138, 5.048], [8.819, 10.444, 10.202], [3.394, 1.547, 0.468], [9.818, 5.635, 8.858], [7.362, 9.829, 7.352], [5.136, 4.23, 9.224], [0.367, 5.995, 6.015], [5.752, 4.171, 1.706], [8.658, 1.577, 2.266], [3.1, 6.629, 8.555], [3.414, 10.197, 3.016], [0.394, 3.921, 0.536], [2.586, 0.758, 6.575]], "Zn": [[0.328, 9.983, 1.111], [6.052, 1.356, 9.962], [8.033, 3.388, 10.883], [1.682, 3.877, 8.124], [4.047, 3.874, 6.043], [1.455, 8.779, 4.364], [3.422, 9.619, 9.334], [0.736, 0.544, 3.769], [4.149, 8.986, 6.137]]}}, "run_times": ["melt and quench on the learned potential PET-MAD-S 1.6 (with VASP's single points, to correct its pressure), 4 runs (100 to 102 atoms): 2,152 to 4,107 s each on 16 vCPUs (AMD EPYC, Intel Xeon).", "r²SCAN+rVV10 relaxation in VASP, 6 runs (100 to 102 atoms): 512 to 997 s each on 16 vCPUs (AMD EPYC, Intel Xeon).", "r²SCAN response to a field in VASP, 4 runs (100 to 102 atoms): 1,946 to 3,495 s each on 16 vCPUs (AMD EPYC, Intel Xeon).", "r²SCAN+rVV10 force constants in VASP, 4 runs (100 to 102 atoms): 1,531 to 3,149 s each on 16 vCPUs (AMD EPYC, Intel Xeon).", "r²SCAN+rVV10 elastic constants in VASP, 6 runs (100 to 102 atoms): 2,064 to 4,444 s each on 16 vCPUs (AMD EPYC, Intel Xeon).", "HSE06 levels in VASP, 4 runs (100 to 102 atoms): 194 to 377 s each on 16 vCPUs (AMD EPYC, Intel Xeon).", "r²SCAN optical spectrum in VASP, 4 runs (100 to 102 atoms): 1,396 to 2,621 s each on 16 vCPUs (AMD EPYC, Intel Xeon).", "melt and quench on the learned potential PET-MAD-S 1.6, 2 runs (100 atoms): 2,431 to 2,983 s each on 16 vCPUs (Intel Xeon)."]}